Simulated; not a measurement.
{"material": "amorphous La₀.₅Mg₀.₅O₀.₉₁N₀.₂₃ on GaN", "family": "amorphous insulators on GaN and silicon carbide", "design": {"channel": "GaN", "host": "La", "guest": "Mg", "share": 0.5, "nitrogen": 0.2}, "what": "one periodic stack of amorphous La₀.₅Mg₀.₅O₀.₉₁N₀.₂₃ and GaN(0001), with two interfaces", "formula": "Ga120La26Mg26H18N134O53", "method": "Quenched from the melt with the learned potential PET-MAD, and partly relaxed in r²SCAN with the channel's inner planes held. The barriers use this stack's line-up, HSE06 edges for the channel, and dielectric-dependent PBE0 edges for the vibrating glass. The channel is two mirrored halves, whose backs are capped with hydrogen and face each other across a gap.", "check_against_measurements": {"summary": "Barriers for holes were compared with 18 photoemission values from three groups, mostly of simple oxides on GaN. A change of insulator within one group's values was 0.63 eV off, against 1.03 eV for predicting no change, but among the metal oxides alone it was hardly better than predicting no change. Barriers for electrons failed the same check (1.6 eV off, no better than no change), and oxynitrides, the interface's own dipole and the other properties are unchecked.", "properties": {"barrier for holes": {"bar": "missed, with an error in a change of 0.63 eV, where 0.5 was allowed and predicting no change gives 1.03", "least_change_taken_as_resolved": "0.65 eV"}}, "failed": {"barrier for electrons": "an error in a change of 1.63 eV, against a bar of 0.50 and 1.60 for predicting no change"}}, "known_limit": "Against 12 measured cases on GaN and SiC, ten of this method's conduction edges were within about 0.8 eV, as often high as low. MgO's was about 3 eV too low, and that of an oxide of Al and Ti 1.5 eV too high. So a change in the barrier for electrons between insulators was no better than predicting none.", "caveats": ["By our own rule, a cell is partly crystallised if its cations' strongest Bragg peak is over half a perfect crystal's. Glassy ones have 0.15 to 0.4 of it, and some lie between.", "The hybrid's gaps of these glasses can miss those of real films by about 2 eV either way. Silica's is 9.9 eV against a measured 8.9 (Afanas'ev and Stesmans, 2000), and MgO's barriers on GaN are 2.3 eV for holes and 0.1 for electrons, against a measured 1.2 and 2.8 (Supardan and colleagues, 2019)."], "why_null": "On GaN, this method put the conduction edge about 3 eV too low for MgO, and 1.5 eV too high for an oxide of Al and Ti, so it gives no barrier for electrons for insulators like those.", "against_photoemission": "This very pair wasn't compared. In the check's La₂O₃ on GaN, the barrier for holes is 0.97 eV below one group's measured value. In the check's MgO on GaN, the insulator's conduction edge over the channel's valence edge is 2.91 eV below one group's measured value, and the barrier for holes is 1.12 eV above one group's measured value. Nitrogen moves the valence edge, and this design may miss by another amount.", "quench_ps": 13.8, "partly_crystallised": false, "strongest_bragg_peak_of_the_cations": 0.231, "barriers_ev": {"electrons": null, "holes": -0.859}, "r2scan_gap_at_one_k_point_ev": 1.164, "largest_force_left_ev_angstrom": 0.049, "structure_from_learned_potential": {"lattice_angstrom": [[9.567, 5.524, 0.0], [-9.567, 5.524, 0.0], [0.0, 0.0, 47.809]], "sites_fractional": [["Ga", 0.9906, 0.4904, 0.5902], ["Ga", 0.1633, 0.8276, 0.5867], ["Ga", 0.9998, 0.9938, 0.5876], ["Ga", 0.1697, 0.333, 0.5909], ["Ga", 0.3299, 0.6679, 0.5854], ["Ga", 0.3268, 0.1608, 0.5784], ["Ga", 0.495, 0.501, 0.579], ["Ga", 0.6643, 0.8309, 0.5884], ["Ga", 0.5006, 0.003, 0.5871], ["Ga", 0.6642, 0.3348, 0.5873], ["Ga", 0.8279, 0.6606, 0.5873], ["Ga", 0.8354, 0.1621, 0.5864], ["N", 0.1595, 0.6593, 0.5734], ["N", 0.3317, 0.9967, 0.5729], ["N", 0.1617, 0.1642, 0.5733], ["N", 0.3287, 0.4998, 0.5726], ["N", 0.5002, 0.8352, 0.5736], ["N", 0.4949, 0.3318, 0.5731], ["N", 0.6637, 0.6657, 0.5732], ["N", 0.8322, 0.9936, 0.5738], ["N", 0.6684, 0.1692, 0.5739], ["N", 0.8286, 0.4963, 0.5733], ["N", 0.9962, 0.8275, 0.5732], ["N", 0.0025, 0.3297, 0.5745], ["Ga", 0.1644, 0.6647, 0.5329], ["Ga", 0.3331, 0.9968, 0.5314], ["Ga", 0.163, 0.1667, 0.5319], ["Ga", 0.33, 0.4996, 0.5316], ["Ga", 0.5007, 0.8336, 0.5328], ["Ga", 0.5017, 0.3334, 0.5306], ["Ga", 0.6691, 0.6694, 0.5317], ["Ga", 0.8331, 0.9992, 0.5329], ["Ga", 0.6676, 0.167, 0.5329], ["Ga", 0.8342, 0.5001, 0.5329], ["Ga", 0.9997, 0.8328, 0.5327], ["Ga", 0.0004, 0.3337, 0.5336], ["N", 0.0, 0.5, 0.5192], ["N", 0.1667, 0.8333, 0.5192], ["N", 0.0, 0.0, 0.5192], ["N", 0.1667, 0.3333, 0.5192], ["N", 0.3333, 0.6667, 0.5192], ["N", 0.3333, 0.1667, 0.5192], ["N", 0.5, 0.5, 0.5192], ["N", 0.6667, 0.8333, 0.5192], ["N", 0.5, 0.0, 0.5192], ["N", 0.6667, 0.3333, 0.5192], ["N", 0.8333, 0.6667, 0.5192], ["N", 0.8333, 0.1667, 0.5192], ["Ga", 0.0, 0.5, 0.4782], ["Ga", 0.1667, 0.8333, 0.4782], ["Ga", 0.0, 0.0, 0.4782], ["Ga", 0.1667, 0.3333, 0.4782], ["Ga", 0.3333, 0.6667, 0.4782], ["Ga", 0.3333, 0.1667, 0.4782], ["Ga", 0.5, 0.5, 0.4782], ["Ga", 0.6667, 0.8333, 0.4782], ["Ga", 0.5, 0.0, 0.4782], ["Ga", 0.6667, 0.3333, 0.4782], ["Ga", 0.8333, 0.6667, 0.4782], ["Ga", 0.8333, 0.1667, 0.4782], ["N", 0.1667, 0.6667, 0.4648], ["N", 0.3333, 1.0, 0.4648], ["N", 0.1667, 0.1667, 0.4648], ["N", 0.3333, 0.5, 0.4648], ["N", 0.5, 0.8333, 0.4648], ["N", 0.5, 0.3333, 0.4648], ["N", 0.6667, 0.6667, 0.4648], ["N", 0.8333, 1.0, 0.4648], ["N", 0.6667, 0.1667, 0.4648], ["N", 0.8333, 0.5, 0.4648], ["N", 0.0, 0.8333, 0.4648], ["N", 1.0, 0.3333, 0.4648], ["Ga", 0.1667, 0.6667, 0.4239], ["Ga", 0.3333, 1.0, 0.4239], ["Ga", 0.1667, 0.1667, 0.4239], ["Ga", 0.3333, 0.5, 0.4239], ["Ga", 0.5, 0.8333, 0.4239], ["Ga", 0.5, 0.3333, 0.4239], ["Ga", 0.6667, 0.6667, 0.4239], ["Ga", 0.8333, 1.0, 0.4239], ["Ga", 0.6667, 0.1667, 0.4239], ["Ga", 0.8333, 0.5, 0.4239], ["Ga", 0.0, 0.8333, 0.4239], ["Ga", 1.0, 0.3333, 0.4239], ["N", 0.0, 0.5, 0.4105], ["N", 0.1667, 0.8333, 0.4105], ["N", 0.0, 0.0, 0.4105], ["N", 0.1667, 0.3333, 0.4105], ["N", 0.3333, 0.6667, 0.4105], ["N", 0.3333, 0.1667, 0.4105], ["N", 0.5, 0.5, 0.4105], ["N", 0.6667, 0.8333, 0.4105], ["N", 0.5, 0.0, 0.4105], ["N", 0.6667, 0.3333, 0.4105], ["N", 0.8333, 0.6667, 0.4105], ["N", 0.8333, 0.1667, 0.4105], ["Ga", 0.0, 0.5, 0.3696], ["Ga", 0.1667, 0.8333, 0.3696], ["Ga", 0.0, 0.0, 0.3696], ["Ga", 0.1667, 0.3333, 0.3696], ["Ga", 0.3333, 0.6667, 0.3696], ["Ga", 0.3333, 0.1667, 0.3696], ["Ga", 0.5, 0.5, 0.3696], ["Ga", 0.6667, 0.8333, 0.3696], ["Ga", 0.5, 0.0, 0.3696], ["Ga", 0.6667, 0.3333, 0.3696], ["Ga", 0.8333, 0.6667, 0.3696], ["Ga", 0.8333, 0.1667, 0.3696], ["N", 0.1667, 0.6667, 0.3562], ["N", 0.3333, 1.0, 0.3562], ["N", 0.1667, 0.1667, 0.3562], ["N", 0.3333, 0.5, 0.3562], ["N", 0.5, 0.8333, 0.3562], ["N", 0.5, 0.3333, 0.3562], ["N", 0.6667, 0.6667, 0.3562], ["N", 0.8333, 1.0, 0.3562], ["N", 0.6667, 0.1667, 0.3562], ["N", 0.8333, 0.5, 0.3562], ["N", 0.0, 0.8333, 0.3562], ["N", 1.0, 0.3333, 0.3562], ["H", 0.3333, 1.0, 0.3349], ["H", 0.1667, 0.1667, 0.3349], ["H", 0.3333, 0.5, 0.3349], ["H", 0.5, 0.8333, 0.3349], ["H", 0.6667, 0.6667, 0.3349], ["H", 0.6667, 0.1667, 0.3349], ["H", 0.8333, 0.5, 0.3349], ["H", 0.0, 0.8333, 0.3349], ["H", 1.0, 0.3333, 0.3349], ["Ga", 0.0036, 0.5007, 0.0011], ["Ga", 0.1734, 0.8326, 0.9995], ["Ga", 0.003, 0.9969, 0.9947], ["Ga", 0.1697, 0.3327, 0.9995], ["Ga", 0.3327, 0.6635, 0.9996], ["Ga", 0.3325, 0.1673, 0.0015], ["Ga", 0.5052, 0.4976, 0.0002], ["Ga", 0.6605, 0.8273, 0.997], ["Ga", 0.5061, 0.0012, 0.9969], ["Ga", 0.6765, 0.3361, 0.0051], ["Ga", 0.8372, 0.6694, 0.9991], ["Ga", 0.8369, 0.1639, 0.0082], ["N", 0.17, 0.6661, 0.0137], ["N", 0.3395, 0.0022, 0.0127], ["N", 0.1635, 0.1634, 0.0128], ["N", 0.3367, 0.4982, 0.0131], ["N", 0.5, 0.8328, 0.0123], ["N", 0.503, 0.3313, 0.0142], ["N", 0.6697, 0.6684, 0.0126], ["N", 0.8326, 0.9928, 0.0112], ["N", 0.6692, 0.163, 0.0149], ["N", 0.8412, 0.5069, 0.015], ["N", 0.0057, 0.8357, 0.0121], ["N", 0.0032, 0.3327, 0.0141], ["Ga", 0.1678, 0.6676, 0.0544], ["Ga", 0.3343, 1.0, 0.0538], ["Ga", 0.1653, 0.1656, 0.0538], ["Ga", 0.334, 0.5002, 0.0541], ["Ga", 0.5002, 0.8335, 0.0534], ["Ga", 0.4993, 0.3333, 0.055], ["Ga", 0.6674, 0.6671, 0.0538], ["Ga", 0.8334, 0.9957, 0.0542], ["Ga", 0.6647, 0.1649, 0.0558], ["Ga", 0.8355, 0.5027, 0.0552], ["Ga", 0.0012, 0.8341, 0.0533], ["Ga", 0.0025, 0.3354, 0.0555], ["N", 0.0, 0.5, 0.0677], ["N", 0.1667, 0.8333, 0.0677], ["N", 0.0, 0.0, 0.0677], ["N", 0.1667, 0.3333, 0.0677], ["N", 0.3333, 0.6667, 0.0677], ["N", 0.3333, 0.1667, 0.0677], ["N", 0.5, 0.5, 0.0677], ["N", 0.6667, 0.8333, 0.0677], ["N", 0.5, 0.0, 0.0677], ["N", 0.6667, 0.3333, 0.0677], ["N", 0.8333, 0.6667, 0.0677], ["N", 0.8333, 0.1667, 0.0677], ["Ga", 0.0, 0.5, 0.1086], ["Ga", 0.1667, 0.8333, 0.1086], ["Ga", 0.0, 0.0, 0.1086], ["Ga", 0.1667, 0.3333, 0.1086], ["Ga", 0.3333, 0.6667, 0.1086], ["Ga", 0.3333, 0.1667, 0.1086], ["Ga", 0.5, 0.5, 0.1086], ["Ga", 0.6667, 0.8333, 0.1086], ["Ga", 0.5, 0.0, 0.1086], ["Ga", 0.6667, 0.3333, 0.1086], ["Ga", 0.8333, 0.6667, 0.1086], ["Ga", 0.8333, 0.1667, 0.1086], ["N", 0.1667, 0.6667, 0.122], ["N", 0.3333, 1.0, 0.122], ["N", 0.1667, 0.1667, 0.122], ["N", 0.3333, 0.5, 0.122], ["N", 0.5, 0.8333, 0.122], ["N", 0.5, 0.3333, 0.122], ["N", 0.6667, 0.6667, 0.122], ["N", 0.8333, 1.0, 0.122], ["N", 0.6667, 0.1667, 0.122], ["N", 0.8333, 0.5, 0.122], ["N", 0.0, 0.8333, 0.122], ["N", 1.0, 0.3333, 0.122], ["Ga", 0.1667, 0.6667, 0.163], ["Ga", 0.3333, 1.0, 0.163], ["Ga", 0.1667, 0.1667, 0.163], ["Ga", 0.3333, 0.5, 0.163], ["Ga", 0.5, 0.8333, 0.163], ["Ga", 0.5, 0.3333, 0.163], ["Ga", 0.6667, 0.6667, 0.163], ["Ga", 0.8333, 1.0, 0.163], ["Ga", 0.6667, 0.1667, 0.163], ["Ga", 0.8333, 0.5, 0.163], ["Ga", 0.0, 0.8333, 0.163], ["Ga", 1.0, 0.3333, 0.163], ["N", 0.0, 0.5, 0.1764], ["N", 0.1667, 0.8333, 0.1764], ["N", 0.0, 0.0, 0.1764], ["N", 0.1667, 0.3333, 0.1764], ["N", 0.3333, 0.6667, 0.1764], ["N", 0.3333, 0.1667, 0.1764], ["N", 0.5, 0.5, 0.1764], ["N", 0.6667, 0.8333, 0.1764], ["N", 0.5, 0.0, 0.1764], ["N", 0.6667, 0.3333, 0.1764], ["N", 0.8333, 0.6667, 0.1764], ["N", 0.8333, 0.1667, 0.1764], ["Ga", 0.0, 0.5, 0.2173], ["Ga", 0.1667, 0.8333, 0.2173], ["Ga", 0.0, 0.0, 0.2173], ["Ga", 0.1667, 0.3333, 0.2173], ["Ga", 0.3333, 0.6667, 0.2173], ["Ga", 0.3333, 0.1667, 0.2173], ["Ga", 0.5, 0.5, 0.2173], ["Ga", 0.6667, 0.8333, 0.2173], ["Ga", 0.5, 0.0, 0.2173], ["Ga", 0.6667, 0.3333, 0.2173], ["Ga", 0.8333, 0.6667, 0.2173], ["Ga", 0.8333, 0.1667, 0.2173], ["N", 0.1667, 0.6667, 0.2307], ["N", 0.3333, 1.0, 0.2307], ["N", 0.1667, 0.1667, 0.2307], ["N", 0.3333, 0.5, 0.2307], ["N", 0.5, 0.8333, 0.2307], ["N", 0.5, 0.3333, 0.2307], ["N", 0.6667, 0.6667, 0.2307], ["N", 0.8333, 1.0, 0.2307], ["N", 0.6667, 0.1667, 0.2307], ["N", 0.8333, 0.5, 0.2307], ["N", 0.0, 0.8333, 0.2307], ["N", 1.0, 0.3333, 0.2307], ["H", 0.3333, 1.0, 0.252], ["H", 0.1667, 0.1667, 0.252], ["H", 0.3333, 0.5, 0.252], ["H", 0.5, 0.8333, 0.252], ["H", 0.6667, 0.6667, 0.252], ["H", 0.6667, 0.1667, 0.252], ["H", 0.8333, 0.5, 0.252], ["H", 0.0, 0.8333, 0.252], ["H", 1.0, 0.3333, 0.252], ["O", 0.9837, 0.5141, 0.829], ["Mg", 0.4967, 0.8492, 0.6384], ["La", 0.0127, 0.5489, 0.7821], ["Mg", 0.8493, 0.5002, 0.9483], ["La", 0.1336, 0.979, 0.689], ["O", 0.8278, 0.1403, 0.6254], ["O", 0.6306, 0.3346, 0.8125], ["O", 0.328, 0.6452, 0.9607], ["Mg", 0.9536, 0.5217, 0.8713], ["O", 0.0181, 0.1211, 0.7762], ["O", 0.1605, 0.8224, 0.6246], ["La", 0.8619, 0.6872, 0.73], ["O", 0.6046, 0.2841, 0.9193], ["O", 0.3087, 0.9717, 0.9082], ["Mg", 0.5884, 0.8587, 0.7516], ["La", 0.4053, 0.3084, 0.6484], ["La", 0.3297, 0.4143, 0.8713], ["Mg", 0.2748, 0.9939, 0.7503], ["O", 0.2798, 0.2538, 0.8342], ["Mg", 0.6912, 0.1958, 0.9443], ["O", 0.3972, 0.6696, 0.7507], ["O", 0.6322, 0.8067, 0.9573], ["O", 0.3353, 0.1832, 0.9615], ["N", 0.355, 0.6872, 0.837], ["N", 0.0285, 0.2731, 0.7063], ["La", 0.6793, 0.9258, 0.8296], ["O", 0.6295, 0.325, 0.6253], ["O", 0.2071, 0.8421, 0.9609], ["O", 0.091, 0.5708, 0.7313], ["O", 0.2742, 0.0863, 0.786], ["N", 0.6946, 0.7605, 0.7331], ["Mg", 0.4795, 0.7149, 0.8724], ["N", 0.9726, 0.4776, 0.6292], ["La", 0.3082, 0.8641, 0.8208], ["N", 0.8215, 0.16, 0.8281], ["N", 0.216, 0.3448, 0.6288], ["O", 0.2793, 0.869, 0.7159], ["O", 0.0655, 0.9433, 0.7353], ["Mg", 0.4805, 0.6172, 0.9462], ["Mg", 0.2706, 0.7406, 0.7458], ["La", 0.8119, 0.9558, 0.9276], ["O", 0.8799, 0.9542, 0.681], ["Mg", 0.346, 0.0289, 0.9484], ["La", 0.9326, 0.217, 0.8749], ["La", 0.6764, 0.4921, 0.8906], ["N", 1.0, 0.9938, 0.955], ["Mg", 0.1699, 0.1799, 0.9431], ["N", 0.9968, 0.7277, 0.6793], ["O", 0.4788, 0.1493, 0.7399], ["Mg", 0.9226, 0.8085, 0.8563], ["O", 0.4739, 0.2995, 0.8729], ["O", 0.5187, 0.8505, 0.6783], ["Mg", 0.4135, 0.6658, 0.7967], ["Mg", 0.4545, 0.2416, 0.8329], ["O", 0.1991, 0.8056, 0.7755], ["O", 0.833, 0.6076, 0.8567], ["O", 0.5098, 0.0167, 0.6253], ["La", 0.615, 0.1496, 0.7774], ["O", 0.7777, 0.3294, 0.8705], ["O", 0.4254, 0.0628, 0.8457], ["O", 0.6584, 0.8295, 0.6273], ["Mg", 0.153, 0.655, 0.6394], ["La", 0.2736, 0.2998, 0.7854], ["Mg", 0.9562, 0.2411, 0.7942], ["La", 0.0095, 0.3091, 0.6551], ["La", 0.2519, 0.4638, 0.7135], ["O", 0.0054, 0.4937, 0.9629], ["O", 0.7506, 0.2495, 0.6747], ["O", 0.3355, 0.6821, 0.6238], ["O", 0.1498, 0.423, 0.7981], ["O", 0.8479, 0.6657, 0.9605], ["N", 0.5384, 0.9027, 0.7909], ["Mg", 0.1387, 0.686, 0.6971], ["La", 0.4131, 0.8306, 0.9285], ["O", 0.3931, 0.3933, 0.7392], ["O", 0.8243, 0.1709, 0.9207], ["O", 0.4969, 0.5461, 0.7916], ["O", 0.1776, 0.2246, 0.9018], ["O", 0.6827, 0.0501, 0.7332], ["Mg", 0.6777, 0.1805, 0.6374], ["La", 0.5713, 0.1311, 0.884], ["O", 0.5178, 0.4861, 0.9616], ["O", 0.161, 0.3297, 0.9611], ["N", 0.1032, 0.4367, 0.8761], ["N", 0.8516, 0.3165, 0.7694], ["La", 0.0269, 0.8068, 0.9309], ["N", 0.3711, 0.1623, 0.6846], ["Mg", 0.491, 0.3138, 0.7175], ["O", 0.8106, 0.656, 0.6254], ["La", 0.2184, 0.0642, 0.8743], ["O", 0.1905, 0.5676, 0.6735], ["O", 0.9213, 0.572, 0.9103], ["O", 0.9541, 0.9065, 0.892], ["La", 0.8036, 0.4957, 0.6584], ["O", 0.5858, 0.9101, 0.886], ["La", 0.8577, 0.3385, 0.721], ["Mg", 0.5247, 0.5853, 0.7513], ["Mg", 0.7958, 0.334, 0.8297], ["O", 0.8295, 0.8363, 0.8233], ["Mg", 0.3233, 0.5382, 0.6486], ["La", 0.9036, 0.0503, 0.7283], ["Mg", 0.5263, 0.3254, 0.9522], ["N", 0.5217, 0.0198, 0.9574], ["O", 0.8764, 0.6654, 0.7785], ["O", 0.4003, 0.6097, 0.9087], ["La", 0.5094, 0.0421, 0.6985], ["La", 0.1356, 0.4661, 0.9302], ["La", 0.6373, 0.7371, 0.6828], ["Mg", 0.8408, 0.9785, 0.6413], ["La", 0.0322, 0.9243, 0.7922], ["O", 0.5675, 0.5985, 0.8623], ["La", 0.6973, 0.583, 0.8151], ["Mg", 0.9887, 0.8039, 0.6385], ["N", 0.4457, 0.5021, 0.6748], ["Mg", 0.1591, 0.513, 0.8358], ["O", 0.6995, 0.3432, 0.9674], ["O", 0.7137, 0.4583, 0.7118], ["O", 0.1108, 0.8939, 0.8393], ["O", 0.003, 0.9806, 0.6259]]}, "structure_after_r2scan": {"lattice_angstrom": [[9.567, 5.524, 0.0], [-9.567, 5.524, 0.0], [0.0, 0.0, 47.809]], "sites_fractional": [["Ga", 0.9896, 0.4912, 0.5907], ["Ga", 0.1636, 0.8292, 0.587], ["Ga", 1.0, 0.9954, 0.5878], ["Ga", 0.1695, 0.3347, 0.5917], ["Ga", 0.3302, 0.6691, 0.5856], ["Ga", 0.3275, 0.1626, 0.5794], ["Ga", 0.4958, 0.5021, 0.5799], ["Ga", 0.6645, 0.8325, 0.5885], ["Ga", 0.501, 0.0044, 0.5873], ["Ga", 0.6649, 0.3367, 0.5873], ["Ga", 0.8282, 0.6621, 0.5872], ["Ga", 0.8361, 0.1639, 0.5868], ["N", 0.16, 0.6611, 0.5735], ["N", 0.3322, 0.9982, 0.573], ["N", 0.1626, 0.1658, 0.5736], ["N", 0.3296, 0.5011, 0.5729], ["N", 0.5004, 0.8365, 0.5735], ["N", 0.4956, 0.333, 0.5728], ["N", 0.664, 0.6673, 0.5732], ["N", 0.8326, 0.9955, 0.5738], ["N", 0.669, 0.1705, 0.5739], ["N", 0.8288, 0.498, 0.5732], ["N", 0.9969, 0.8294, 0.5732], ["N", 0.0024, 0.3314, 0.5746], ["Ga", 0.1643, 0.6648, 0.5332], ["Ga", 0.3331, 0.9972, 0.5318], ["Ga", 0.1632, 0.1669, 0.5324], ["Ga", 0.3302, 0.4998, 0.532], ["Ga", 0.5007, 0.8338, 0.533], ["Ga", 0.5015, 0.3336, 0.531], ["Ga", 0.6689, 0.6693, 0.5321], ["Ga", 0.8332, 0.9996, 0.5331], ["Ga", 0.6679, 0.1673, 0.5331], ["Ga", 0.8344, 0.5003, 0.533], ["Ga", 0.9997, 0.8329, 0.5329], ["Ga", 0.0006, 0.334, 0.534], ["N", 0.0, 0.5, 0.5192], ["N", 0.1667, 0.8333, 0.5192], ["N", 0.0, 0.0, 0.5192], ["N", 0.1667, 0.3333, 0.5192], ["N", 0.3333, 0.6667, 0.5192], ["N", 0.3333, 0.1667, 0.5192], ["N", 0.5, 0.5, 0.5192], ["N", 0.6667, 0.8333, 0.5192], ["N", 0.5, 0.0, 0.5192], ["N", 0.6667, 0.3333, 0.5192], ["N", 0.8333, 0.6667, 0.5192], ["N", 0.8333, 0.1667, 0.5192], ["Ga", 0.0, 0.5, 0.4782], ["Ga", 0.1667, 0.8333, 0.4782], ["Ga", 0.0, 0.0, 0.4782], ["Ga", 0.1667, 0.3333, 0.4782], ["Ga", 0.3333, 0.6667, 0.4782], ["Ga", 0.3333, 0.1667, 0.4782], ["Ga", 0.5, 0.5, 0.4782], ["Ga", 0.6667, 0.8333, 0.4782], ["Ga", 0.5, 0.0, 0.4782], ["Ga", 0.6667, 0.3333, 0.4782], ["Ga", 0.8333, 0.6667, 0.4782], ["Ga", 0.8333, 0.1667, 0.4782], ["N", 0.1667, 0.6667, 0.4648], ["N", 0.3333, 1.0, 0.4648], ["N", 0.1667, 0.1667, 0.4648], ["N", 0.3333, 0.5, 0.4648], ["N", 0.5, 0.8333, 0.4648], ["N", 0.5, 0.3333, 0.4648], ["N", 0.6667, 0.6667, 0.4648], ["N", 0.8333, 1.0, 0.4648], ["N", 0.6667, 0.1667, 0.4648], ["N", 0.8333, 0.5, 0.4648], ["N", 0.0, 0.8333, 0.4648], ["N", 1.0, 0.3333, 0.4648], ["Ga", 0.1667, 0.6667, 0.4239], ["Ga", 0.3333, 1.0, 0.4239], ["Ga", 0.1667, 0.1667, 0.4239], ["Ga", 0.3333, 0.5, 0.4239], ["Ga", 0.5, 0.8333, 0.4239], ["Ga", 0.5, 0.3333, 0.4239], ["Ga", 0.6667, 0.6667, 0.4239], ["Ga", 0.8333, 1.0, 0.4239], ["Ga", 0.6667, 0.1667, 0.4239], ["Ga", 0.8333, 0.5, 0.4239], ["Ga", 0.0, 0.8333, 0.4239], ["Ga", 1.0, 0.3333, 0.4239], ["N", 0.0, 0.5, 0.4105], ["N", 0.1667, 0.8333, 0.4105], ["N", 0.0, 0.0, 0.4105], ["N", 0.1667, 0.3333, 0.4105], ["N", 0.3333, 0.6667, 0.4105], ["N", 0.3333, 0.1667, 0.4105], ["N", 0.5, 0.5, 0.4105], ["N", 0.6667, 0.8333, 0.4105], ["N", 0.5, 0.0, 0.4105], ["N", 0.6667, 0.3333, 0.4105], ["N", 0.8333, 0.6667, 0.4105], ["N", 0.8333, 0.1667, 0.4105], ["Ga", 0.0, 0.5, 0.3696], ["Ga", 0.1667, 0.8333, 0.3696], ["Ga", 0.0, 0.0, 0.3696], ["Ga", 0.1667, 0.3333, 0.3696], ["Ga", 0.3333, 0.6667, 0.3696], ["Ga", 0.3333, 0.1667, 0.3696], ["Ga", 0.5, 0.5, 0.3696], ["Ga", 0.6667, 0.8333, 0.3696], ["Ga", 0.5, 0.0, 0.3696], ["Ga", 0.6667, 0.3333, 0.3696], ["Ga", 0.8333, 0.6667, 0.3696], ["Ga", 0.8333, 0.1667, 0.3696], ["N", 0.1667, 0.6667, 0.3562], ["N", 0.3333, 1.0, 0.3562], ["N", 0.1667, 0.1667, 0.3562], ["N", 0.3333, 0.5, 0.3562], ["N", 0.5, 0.8333, 0.3562], ["N", 0.5, 0.3333, 0.3562], ["N", 0.6667, 0.6667, 0.3562], ["N", 0.8333, 1.0, 0.3562], ["N", 0.6667, 0.1667, 0.3562], ["N", 0.8333, 0.5, 0.3562], ["N", 0.0, 0.8333, 0.3562], ["N", 1.0, 0.3333, 0.3562], ["H", 0.3333, 1.0, 0.3349], ["H", 0.1667, 0.1667, 0.3349], ["H", 0.3333, 0.5, 0.3349], ["H", 0.5, 0.8333, 0.3349], ["H", 0.6667, 0.6667, 0.3349], ["H", 0.6667, 0.1667, 0.3349], ["H", 0.8333, 0.5, 0.3349], ["H", 0.0, 0.8333, 0.3349], ["H", 1.0, 0.3333, 0.3349], ["Ga", 0.0032, 0.5018, 0.001], ["Ga", 0.1721, 0.8337, 0.9995], ["Ga", 0.0022, 0.9982, 0.9949], ["Ga", 0.1698, 0.3345, 0.9998], ["Ga", 0.332, 0.665, 0.9997], ["Ga", 0.3316, 0.1684, 0.0016], ["Ga", 0.5043, 0.4996, 0.0003], ["Ga", 0.6605, 0.8284, 0.9969], ["Ga", 0.5052, 0.0022, 0.997], ["Ga", 0.6762, 0.3376, 0.0048], ["Ga", 0.8368, 0.6702, 0.9993], ["Ga", 0.8373, 0.1661, 0.0077], ["N", 0.1694, 0.6675, 0.0139], ["N", 0.3386, 0.0033, 0.0129], ["N", 0.1634, 0.1649, 0.0132], ["N", 0.3367, 0.5001, 0.0134], ["N", 0.5, 0.8338, 0.0125], ["N", 0.5028, 0.3329, 0.0142], ["N", 0.6694, 0.6694, 0.0128], ["N", 0.8318, 0.9945, 0.0115], ["N", 0.6695, 0.1648, 0.0148], ["N", 0.8408, 0.5074, 0.0152], ["N", 0.0051, 0.8367, 0.0124], ["N", 0.0036, 0.3343, 0.0144], ["Ga", 0.1677, 0.6677, 0.0542], ["Ga", 0.3342, 0.0001, 0.0537], ["Ga", 0.1652, 0.1656, 0.0538], ["Ga", 0.334, 0.5004, 0.054], ["Ga", 0.5002, 0.8336, 0.0533], ["Ga", 0.4992, 0.3335, 0.0548], ["Ga", 0.6674, 0.6673, 0.0537], ["Ga", 0.8332, 0.9959, 0.0539], ["Ga", 0.6647, 0.1651, 0.0555], ["Ga", 0.8355, 0.5028, 0.0551], ["Ga", 0.0011, 0.8341, 0.0532], ["Ga", 0.0024, 0.3354, 0.0553], ["N", 0.0, 0.5, 0.0677], ["N", 0.1667, 0.8333, 0.0677], ["N", 0.0, 0.0, 0.0677], ["N", 0.1667, 0.3333, 0.0677], ["N", 0.3333, 0.6667, 0.0677], ["N", 0.3333, 0.1667, 0.0677], ["N", 0.5, 0.5, 0.0677], ["N", 0.6667, 0.8333, 0.0677], ["N", 0.5, 0.0, 0.0677], ["N", 0.6667, 0.3333, 0.0677], ["N", 0.8333, 0.6667, 0.0677], ["N", 0.8333, 0.1667, 0.0677], ["Ga", 0.0, 0.5, 0.1086], ["Ga", 0.1667, 0.8333, 0.1086], ["Ga", 0.0, 0.0, 0.1086], ["Ga", 0.1667, 0.3333, 0.1086], ["Ga", 0.3333, 0.6667, 0.1086], ["Ga", 0.3333, 0.1667, 0.1086], ["Ga", 0.5, 0.5, 0.1086], ["Ga", 0.6667, 0.8333, 0.1086], ["Ga", 0.5, 0.0, 0.1086], ["Ga", 0.6667, 0.3333, 0.1086], ["Ga", 0.8333, 0.6667, 0.1086], ["Ga", 0.8333, 0.1667, 0.1086], ["N", 0.1667, 0.6667, 0.122], ["N", 0.3333, 1.0, 0.122], ["N", 0.1667, 0.1667, 0.122], ["N", 0.3333, 0.5, 0.122], ["N", 0.5, 0.8333, 0.122], ["N", 0.5, 0.3333, 0.122], ["N", 0.6667, 0.6667, 0.122], ["N", 0.8333, 1.0, 0.122], ["N", 0.6667, 0.1667, 0.122], ["N", 0.8333, 0.5, 0.122], ["N", 0.0, 0.8333, 0.122], ["N", 1.0, 0.3333, 0.122], ["Ga", 0.1667, 0.6667, 0.163], ["Ga", 0.3333, 1.0, 0.163], ["Ga", 0.1667, 0.1667, 0.163], ["Ga", 0.3333, 0.5, 0.163], ["Ga", 0.5, 0.8333, 0.163], ["Ga", 0.5, 0.3333, 0.163], ["Ga", 0.6667, 0.6667, 0.163], ["Ga", 0.8333, 1.0, 0.163], ["Ga", 0.6667, 0.1667, 0.163], ["Ga", 0.8333, 0.5, 0.163], ["Ga", 0.0, 0.8333, 0.163], ["Ga", 1.0, 0.3333, 0.163], ["N", 0.0, 0.5, 0.1764], ["N", 0.1667, 0.8333, 0.1764], ["N", 0.0, 0.0, 0.1764], ["N", 0.1667, 0.3333, 0.1764], ["N", 0.3333, 0.6667, 0.1764], ["N", 0.3333, 0.1667, 0.1764], ["N", 0.5, 0.5, 0.1764], ["N", 0.6667, 0.8333, 0.1764], ["N", 0.5, 0.0, 0.1764], ["N", 0.6667, 0.3333, 0.1764], ["N", 0.8333, 0.6667, 0.1764], ["N", 0.8333, 0.1667, 0.1764], ["Ga", 0.0, 0.5, 0.2173], ["Ga", 0.1667, 0.8333, 0.2173], ["Ga", 0.0, 0.0, 0.2173], ["Ga", 0.1667, 0.3333, 0.2173], ["Ga", 0.3333, 0.6667, 0.2173], ["Ga", 0.3333, 0.1667, 0.2173], ["Ga", 0.5, 0.5, 0.2173], ["Ga", 0.6667, 0.8333, 0.2173], ["Ga", 0.5, 0.0, 0.2173], ["Ga", 0.6667, 0.3333, 0.2173], ["Ga", 0.8333, 0.6667, 0.2173], ["Ga", 0.8333, 0.1667, 0.2173], ["N", 0.1667, 0.6667, 0.2307], ["N", 0.3333, 1.0, 0.2307], ["N", 0.1667, 0.1667, 0.2307], ["N", 0.3333, 0.5, 0.2307], ["N", 0.5, 0.8333, 0.2307], ["N", 0.5, 0.3333, 0.2307], ["N", 0.6667, 0.6667, 0.2307], ["N", 0.8333, 1.0, 0.2307], ["N", 0.6667, 0.1667, 0.2307], ["N", 0.8333, 0.5, 0.2307], ["N", 0.0, 0.8333, 0.2307], ["N", 1.0, 0.3333, 0.2307], ["H", 0.3333, 1.0, 0.252], ["H", 0.1667, 0.1667, 0.252], ["H", 0.3333, 0.5, 0.252], ["H", 0.5, 0.8333, 0.252], ["H", 0.6667, 0.6667, 0.252], ["H", 0.6667, 0.1667, 0.252], ["H", 0.8333, 0.5, 0.252], ["H", 0.0, 0.8333, 0.252], ["H", 1.0, 0.3333, 0.252], ["O", 0.9772, 0.5206, 0.8294], ["Mg", 0.496, 0.8512, 0.6388], ["La", 0.0092, 0.5565, 0.7825], ["Mg", 0.8497, 0.5019, 0.9479], ["La", 0.1297, 0.988, 0.6886], ["O", 0.8274, 0.1434, 0.6256], ["O", 0.6235, 0.3419, 0.8136], ["O", 0.3276, 0.6485, 0.9613], ["Mg", 0.95, 0.528, 0.8717], ["O", 0.0138, 0.1281, 0.777], ["O", 0.159, 0.8245, 0.6247], ["La", 0.8584, 0.6946, 0.7303], ["O", 0.5968, 0.2837, 0.9195], ["O", 0.2986, 0.9751, 0.9086], ["Mg", 0.5828, 0.8663, 0.7515], ["La", 0.4073, 0.3164, 0.6487], ["La", 0.3264, 0.422, 0.8707], ["Mg", 0.2721, 0.0061, 0.75], ["O", 0.2661, 0.256, 0.8346], ["Mg", 0.6875, 0.1987, 0.9438], ["O", 0.3908, 0.6755, 0.7512], ["O", 0.6343, 0.8092, 0.9578], ["O", 0.3337, 0.186, 0.9622], ["N", 0.3496, 0.6946, 0.8376], ["N", 0.0282, 0.2819, 0.7075], ["La", 0.6744, 0.9332, 0.8289], ["O", 0.6293, 0.3276, 0.625], ["O", 0.2035, 0.8462, 0.9613], ["O", 0.0863, 0.5798, 0.7315], ["O", 0.2796, 0.099, 0.7869], ["N", 0.6903, 0.7673, 0.7341], ["Mg", 0.4756, 0.7224, 0.8727], ["N", 0.9699, 0.4795, 0.6295], ["La", 0.3017, 0.8705, 0.8202], ["N", 0.8159, 0.1669, 0.8293], ["N", 0.2121, 0.3476, 0.6296], ["O", 0.2773, 0.8768, 0.7156], ["O", 0.0652, 0.9545, 0.7353], ["Mg", 0.4795, 0.6217, 0.9459], ["Mg", 0.2658, 0.7494, 0.7458], ["La", 0.8098, 0.9633, 0.9271], ["O", 0.8797, 0.9638, 0.6813], ["Mg", 0.3439, 0.0327, 0.9481], ["La", 0.9318, 0.2232, 0.8749], ["La", 0.67, 0.4928, 0.8897], ["N", 0.9973, 0.9974, 0.9555], ["Mg", 0.1671, 0.1827, 0.9431], ["N", 0.9904, 0.7315, 0.6794], ["O", 0.4763, 0.158, 0.7394], ["Mg", 0.9167, 0.8149, 0.8565], ["O", 0.4623, 0.3007, 0.8728], ["O", 0.5153, 0.8547, 0.6787], ["Mg", 0.4085, 0.6743, 0.7972], ["Mg", 0.4414, 0.2423, 0.8318], ["O", 0.1937, 0.8154, 0.7752], ["O", 0.8288, 0.6147, 0.8574], ["O", 0.5102, 0.0193, 0.6254], ["La", 0.6077, 0.1578, 0.7775], ["O", 0.7708, 0.3375, 0.8712], ["O", 0.4191, 0.067, 0.8456], ["O", 0.658, 0.8341, 0.6271], ["Mg", 0.1507, 0.6566, 0.6393], ["La", 0.2658, 0.3071, 0.7855], ["Mg", 0.9496, 0.2477, 0.795], ["La", 0.0062, 0.3125, 0.6564], ["La", 0.2516, 0.4723, 0.714], ["O", 0.0025, 0.4911, 0.9632], ["O", 0.7461, 0.2551, 0.6748], ["O", 0.3343, 0.6848, 0.6238], ["O", 0.1433, 0.429, 0.799], ["O", 0.8486, 0.6658, 0.9612], ["N", 0.5337, 0.91, 0.7909], ["Mg", 0.1358, 0.6934, 0.6968], ["La", 0.4062, 0.8323, 0.9286], ["O", 0.3904, 0.4001, 0.7402], ["O", 0.8306, 0.1819, 0.9223], ["O", 0.492, 0.5546, 0.7927], ["O", 0.172, 0.2336, 0.9025], ["O", 0.6782, 0.0575, 0.7331], ["Mg", 0.6777, 0.1848, 0.6374], ["La", 0.5659, 0.1356, 0.8831], ["O", 0.5146, 0.4894, 0.9619], ["O", 0.1625, 0.3326, 0.9619], ["N", 0.0951, 0.4422, 0.8766], ["N", 0.8453, 0.3249, 0.7701], ["La", 0.0238, 0.811, 0.9306], ["N", 0.3678, 0.1717, 0.6847], ["Mg", 0.4867, 0.3229, 0.7174], ["O", 0.8094, 0.6575, 0.625], ["La", 0.2123, 0.071, 0.8744], ["O", 0.1879, 0.5727, 0.6736], ["O", 0.9242, 0.5798, 0.9108], ["O", 0.9495, 0.9128, 0.8925], ["La", 0.7979, 0.4986, 0.6592], ["O", 0.5795, 0.915, 0.8883], ["La", 0.8562, 0.3468, 0.7219], ["Mg", 0.5205, 0.5922, 0.7523], ["Mg", 0.7897, 0.3409, 0.8301], ["O", 0.826, 0.8436, 0.8234], ["Mg", 0.3214, 0.5417, 0.649], ["La", 0.9023, 0.0587, 0.7293], ["Mg", 0.5238, 0.3295, 0.9521], ["N", 0.5194, 0.0222, 0.9577], ["O", 0.8729, 0.6735, 0.7789], ["O", 0.393, 0.6133, 0.909], ["La", 0.5077, 0.0499, 0.6983], ["La", 0.1325, 0.4631, 0.9297], ["La", 0.6367, 0.7439, 0.6841], ["Mg", 0.8394, 0.9815, 0.6415], ["La", 0.0296, 0.931, 0.7927], ["O", 0.5632, 0.6052, 0.8638], ["La", 0.694, 0.5901, 0.8151], ["Mg", 0.9863, 0.8049, 0.6387], ["N", 0.4464, 0.5095, 0.6754], ["Mg", 0.1532, 0.5209, 0.8363], ["O", 0.6969, 0.346, 0.9673], ["O", 0.7102, 0.4676, 0.7113], ["O", 0.1054, 0.9008, 0.8396], ["O", 0.9999, 0.9808, 0.6259]]}, "definitions": "The barrier for holes is the channel's valence edge less the insulator's, and that for electrons is the insulator's conduction edge less the channel's. By our own rule, the glass's valence edge passes over one filled level for every 20 anions, which in oxides usually puts it 0.2 to 0.7 eV under the highest, and with nitrogen can put it further. Its conduction edge passes over up to as many empty levels that are spread over fewer than ten atoms.", "run_times": ["r²SCAN and HSE06 on the channel's crystal (4 atoms): 11 s on 16 vCPUs (Intel Xeon).", "melt, quench and vibrations of the glass with PET-MAD, 6 runs (107 atoms): 870 to 926 s each on 4 vCPUs (Intel Xeon).", "r²SCAN relaxation of the glass in the DFT code, 6 runs (107 atoms): 137 to 635 s each on 16 vCPUs (AMD EPYC, Intel Xeon).", "levels of the glass in the DFT code, once with HSE06 and twice with dielectric-dependent PBE0, 6 runs (107 atoms): 282 to 725 s each on 16 vCPUs (AMD EPYC, Intel Xeon).", "melt and quench of the insulator on the channel with PET-MAD, 10 runs (287 atoms): 1,239 to 2,143 s each on 16 vCPUs (AMD EPYC).", "r²SCAN relaxation of the stack in the DFT code, 10 runs (377 atoms): 471 to 1,457 s each on 16 vCPUs (AMD EPYC, Intel Xeon)."]}